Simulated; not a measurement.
{"formula": "C10H8ClMnN3O2", "space_group": "P-1", "property": "magnetic ordering temperature, exchange couplings and magnons", "method": {"name": "r²SCAN+rVV10 fit to collinear orders' energies, with a classical Monte Carlo", "program": "The DFT code and UppASD 6.0.2", "known_error": "On insulators in our tests, it came within a quarter of the measured ordering temperature for 8 of 17, and was mostly too high."}, "notes": ["These values belong to the calculated collinear order, which may well not be the real one, and another order would have others.", "The couplings are from the energies of collinear orders, with the relaxed crystal held. 11 runs were made, in cells of up to 100 atoms. The k-meshes have 12 to 18 points.", "The model leaves out anisotropy, which can hold a collinear order against a small gain.", "The Curie–Weiss temperature is much rougher than an ordering temperature, and can have the wrong sign where couplings compete.", "A coupling's neighbours are the number of such pairs that an atom of its first site has, on average.", "With the same couplings, quantum spins S would have mean-field and Curie–Weiss temperatures (S + 1)/S times as large as these classical ones.", "For Cr, Mn, Fe and Ni, r²SCAN's couplings are about 1.2 to 2.2 times too strong (judging by Alaei et al., arXiv:2504.15764). Classical spins order too low, which partly hides that in the temperature.", "The remaining notes are on the crystal's structure and ground state.", "Without a U, the gap in r²SCAN+rVV10 of a compound with moments on an open d shell can be several times too narrow.", "r²SCAN+rVV10 can choose the wrong magnetic order, or give one to a crystal that really has none."], "caution": "Some of these results are doubtful; see the notes after them.", "values": {"neel_temperature_K": null, "mean_field_temperature_K": null, "curie_weiss_temperature_K": -4.4, "model_keeps_the_order": false, "magnon_bandwidth_meV": null, "mean_spins_with_what_they_induce_μB": {"Mn": 5.0}, "chief_couplings": [{"pair": "Mn–Mn", "distance_Å": 3.63, "neighbours": 1, "spins": "opposed", "J_meV": -0.95}, {"pair": "Mn–Mn", "distance_Å": 5.84, "neighbours": 1, "spins": "opposed", "J_meV": -0.03}, {"pair": "Mn–Mn", "distance_Å": 7.77, "neighbours": 2, "spins": "parallel", "J_meV": -0.04}, {"pair": "Mn–Mn", "distance_Å": 7.83, "neighbours": 1, "spins": "opposed", "J_meV": -0.1}]}, "structure": {"cell": {"a": 7.767, "b": 8.437, "c": 9.013, "alpha": 91.5, "beta": 103.46, "gamma": 109.88}, "sites": [["Mn", "2i", 0.057, 0.1976, 0.118], ["C", "2i", 0.0596, 0.2264, 0.4605], ["C", "2i", 0.092, 0.7184, 0.6183], ["C", "2i", 0.1057, 0.2237, 0.6188], ["C", "2i", 0.22, 0.6639, 0.5637], ["C", "2i", 0.2297, 0.4774, 0.0249], ["C", "2i", 0.2566, 0.175, 0.6858], ["C", "2i", 0.2995, 0.1327, 0.4363], ["C", "2i", 0.3306, 0.6287, 0.6929], ["C", "2i", 0.3388, 0.6431, 0.9725], ["C", "2i", 0.357, 0.1303, 0.5935], ["O", "2i", 0.0826, 0.371, 0.9368], ["O", "2i", 0.297, 0.4525, 0.1599], ["N", "2i", 0.1231, 0.7163, 0.7708], ["N", "2i", 0.1541, 0.1791, 0.3701], ["N", "2i", 0.2686, 0.6623, 0.8139], ["H", "2i", 0.0276, 0.2614, 0.6892], ["H", "2i", 0.23, 0.6494, 0.447], ["H", "2i", 0.2928, 0.1694, 0.8086], ["H", "2i", 0.3369, 0.7484, 0.0446], ["H", "2i", 0.37, 0.096, 0.3583], ["H", "2i", 0.4476, 0.5836, 0.7098], ["H", "2i", 0.4767, 0.0929, 0.6423], ["H", "2i", 0.4859, 0.6533, 0.9893], ["Cl", "2i", 0.2379, 0.0241, 0.055]], "relaxed_in": "r²SCAN+rVV10", "starting_structure": "a measured one from the Crystallography Open Database"}, "ground_state": {"method": "r²SCAN+rVV10", "program": "dft", "energy_above_hull_meV_per_atom": 226, "magnetic_order": "antiferromagnetic"}, "notes_on_the_results": {"notes": ["They are fitted to E = −Σ J e·e over pairs of unit vectors, so a positive J favours parallel spins. There are 4 couplings, out to 7.8 Å, which take in those of longer bonds. The fit misses the energies by 0.00 meV per spin, where those energies span 1.1 meV per spin. One of the orders lies 0.05 meV per spin below the calculated order.", "All of one atom's couplings add up to: Mn +0.99 meV. In such a sum each counts as positive where it favours this order. In the model, parallel spins lie 1.1 meV per spin above this order, with the structure held.", "Cooled in UppASD, the model ends in another collinear order, 0.08 meV per spin below this order. That gain is 13.5% of the cooled state's energy. In that state the Mn–Mn pairs at 7.77 Å that are parallel in this order have a mean cosine of −1.00.", "In a classical Monte Carlo (UppASD) the cooled state orders at 1.00 K, against 4.4 K in mean field. Since that state isn't the collinear order that was calculated, neither of its temperatures is given as a value.", "The remaining notes are on the crystal's structure and ground state.", "Its volume ends 6% smaller than in the measured structure from which it began. The calculation leaves out thermal and zero-point expansion."]}, "run_times": {"this_property": ["r²SCAN+rVV10 single point, 11 runs (spin-polarised): from 13 s (50 atoms, 18 k-points) to 29 s (100 atoms, 12 k-points) on 16 vCPUs (AMD EPYC), summing to 4.0 min.", "UppASD, classical Heisenberg Monte Carlo temperature scan with the model's ground state (2 spins and 5 couplings per cell, supercells of some thousands of spins): 34 s on 16 vCPUs (AMD EPYC).", "Together these used 73 vCPU-minutes."]}}